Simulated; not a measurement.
{"formula": "Tm2CdS4", "space_group": "Fd-3m", "property": "relaxed structure and ground state", "method": {"name": "LAK", "program": "VASP 6.6.1", "in_general": "The crystal is relaxed with density functional theory in VASP, a plane-wave PAW code, using LAK, a meta-GGA functional, with spin. DFT starts from a learned potential's guess (PET-MAD or PET-OMat) where that lies near the starting structure, and from the starting structure too where the guess goes far. A few collinear magnetic orders are tried wherever a moment survives, and the relaxation keeps the starting symmetry unless such an order lowers it. All this is at 0 K, for perfectly ordered crystals, without zero-point energy, spin–orbit coupling, a Hubbard U or long-range dispersion forces. VASP gives the energies, forces and stresses, and our own optimiser moves the atoms and the cell, with the stress corrected for the finite cutoff.", "caveats": ["Tm's empty 4f level may really lie below the conduction band, and narrow the gap.", "Holding 4f in the core can leave false steps in formation energy against La and Lu, which keep it in the valence. We haven't measured them in LAK. A frozen 4f shell overstates the lanthanides' contraction. In our r²SCAN tests against measured cells, insulators' volumes were typically 2% too large with Pr or Nd and 1 to 2% too small with Dy to Tm, against 0.5% too large with Y, La or Lu.", "Our PAW files hold the 4f electrons of Tm in the core, as those of a trivalent ion, so its 4f moments and levels are left out unless a method treats that shell by name."]}, "notes": ["Tm is calculated as trivalent, with its 4f electrons held in the core, so their moment and levels are left out.", "Holding 4f in the core can leave false steps in formation energy against La and Lu, which keep it in the valence. We haven't measured them in LAK. A frozen 4f shell overstates the lanthanides' contraction. In our r²SCAN tests against measured cells, insulators' volumes were typically 2% too large with Pr or Nd and 1 to 2% too small with Dy to Tm, against 0.5% too large with Y, La or Lu. Tm's empty 4f level may really lie below the conduction band, and narrow the gap."], "structure": {"origin_choice": 2, "cell": {"a": 11.219}, "sites": [["Tm", "16c", 0, 0, 0], ["Cd", "8b", 0.375, 0.375, 0.375], ["S", "32e", 0.2416, 0.2416, 0.2416]], "relaxed_in": "LAK", "starting_structure": "a calculated one from the Materials Project", "before_relaxation": {"space_group": "Fd-3m", "origin_choice": 2, "cell": {"a": 11.115}, "sites": [["Tm", "16c", 0, 0, 0], ["Cd", "8b", 0.375, 0.375, 0.375], ["S", "32e", 0.242, 0.242, 0.242]]}}, "values": {"volume_Å3_per_atom": 25.22, "density_g_per_cm3": 5.44, "formation_energy_eV_per_atom": -1.985, "band_gap_eV": 1.98, "least_direct_gap_eV": 1.98, "magnetic_order_without_4f_moments": "none"}, "notes_on_the_results": {"notes": ["Relaxed Tm₂CdS₄: space group Fd-3m, 14 atoms in the primitive cell, 25.22 Å³ per atom, 5.44 g/cm³", "Neighbours: Tm has 6 S at 2.71 Å [TmS₆ octahedron, angles 86 to 94°]. Cd has 4 S at 2.59 Å [CdS₄ tetrahedron]. S has 1 Cd at 2.59 Å and 3 Tm at 2.71 Å. The shortest Tm–Tm distance is 3.97 Å.", "Formation energy: −1.985 eV per atom, from hcp Tm (space group P6_3/mmc, with weak ferromagnetic 5d moments in LAK), hcp Cd (space group P6_3/mmc) and orthorhombic S₈ (space group Fddd).", "Magnetism: no moments survive from a start with parallel spins. Tm's 4f moment is left out, since its 4f electrons are held in the core.", "Band gap (LAK): 1.98 eV, direct, at Γ."]}, "run_times": {"this_calculation": ["The learned potential PET-OMat, first guess at the structure, which DFT may not use (14 atoms): 7 s on 4 vCPUs (AMD EPYC).", "VASP, LAK single point, 2 runs (14 atoms): 3.4 min (4×4×4 k-mesh) and 4.0 min (16 k-points, spin-polarised, light settings) on 4 vCPUs (AMD EPYC).", "The learned potential PET-OMat, finite-difference Hessian to precondition DFT's relaxation (14 atoms): 8 s on 4 vCPUs (AMD EPYC).", "VASP, LAK relaxation (14 atoms, 16 k-points, 3 steps): 5.5 min on 4 vCPUs (AMD EPYC).", "VASP, LAK single point with band energies (14 atoms, 3×3×3 k-mesh, bands at 22 k-points): 10 min on 4 vCPUs (AMD EPYC).", "Together these used 93 vCPU-minutes."]}}